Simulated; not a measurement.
{"formula": "BaNi2Al9", "space_group": "P6/mmm", "property": "relaxed structure and formation energy", "method": {"name": "r²SCAN", "program": "dft", "known_error": "On alloys and other crystals with few anions or none in our tests, it missed measured formation enthalpies by 0.05 eV per atom and volumes by 1.5% on average."}, "notes": ["A learned potential took the relaxation's first steps, and DFT finished it. No distortion of lower symmetry was looked for, except any that an order of spins or orbitals brings, so the crystal may be unstable against one.", "The hull is built from a list of measured and predicted phases of these elements, in the same method. Most of those were relaxed by a learned potential and then loosely by DFT, which in a few left the potential's cell as it was.", "In our tests the cohesive energies of 22 transition metals missed by 0.4 eV per atom on average, and a compound carries its elements' errors in proportion.", "The states at the Fermi level are averaged over about 0.1 eV.", "A label such as Al1 counts that element's sites, in the structure's order.", "The formation energy is relative to bcc Ba, ferromagnetic fcc Ni and fcc Al.", "Our list of phases has no other structure of this formula, so none was compared."], "structure": {"cell": {"a": 7.906, "c": 3.955}, "sites": [["Ba", "1a", 0, 0, 0], ["Ni", "2c", "1/3", "2/3", 0], ["Al", "3f", 0.5, 0, 0], ["Al", "6m", 0.2145, 0.429, 0.5]], "relaxed_in": "r²SCAN", "before_relaxation": {"source": "a calculated one from the Materials Project", "space_group": "P6/mmm", "cell": {"a": 7.907, "c": 3.96}, "sites": [["Ba", "1a", 0, 0, 0], ["Ni", "2c", "1/3", "2/3", 0], ["Al", "3f", 0.5, 0, 0], ["Al", "6m", 0.2148, 0.4296, 0.5]]}}, "values": {"formation_energy_eV_per_atom": -0.398, "energy_above_hull_meV_per_atom": 0, "cohesive_energy_eV_per_atom": 4.04, "band_gap_eV": 0.0, "states_at_fermi_level_per_eV_per_atom": 0.32, "unenhanced_sommerfeld_coefficient_mJ_per_K2_per_mol_of_atoms": 0.77, "density_g_per_cm3": 3.86, "volume_Å3_per_atom": 17.84, "magnetic_order": "none", "dimensions_of_bonding": 3, "is_polar": false, "nearest_neighbours_Å": {"Ni–Al": 2.28, "Ba–Al": 3.54}, "neighbours": {"Ba": "18 Al (12 at 3.54 and 6 at 3.95 Å) and 2 Ba at 3.95 Å", "Ni": "9 Al (3 at 2.28 and 6 at 2.56 Å)", "Al1": "2 Ni at 2.28 Å (180° apart), 8 Al at 2.84 Å and 2 Ba at 3.95 Å", "Al2": "2 Ni at 2.56 Å (101° apart), 8 Al (2 at 2.82, 4 at 2.84 and 2 at 2.94 Å) and 2 Ba at 3.54 Å"}, "shortest_distances_of_other_pairs_Å": {"Ni–Ni": 3.95}, "lowest_mixture_of_other_formulas": [{"formula": "NiAl3", "space_group": "Pnma", "share_of_atoms": 0.444, "formation_energy_eV_per_atom": -0.412, "structure_is_from": "the Materials Project"}, {"formula": "BaAl4", "space_group": "I4/mmm", "share_of_atoms": 0.417, "formation_energy_eV_per_atom": -0.28, "structure_is_from": "the Materials Project"}, {"formula": "Ni2Al3", "space_group": "P-3m1", "share_of_atoms": 0.139, "formation_energy_eV_per_atom": -0.64, "structure_is_from": "the Materials Project"}], "energy_above_that_mixture_meV_per_atom": -10}, "measured": ["Measured: density 3.8 g/cm³ (single crystal, measured density)."], "notes_on_the_results": {"notes": ["The relaxed crystal is itself among the listed phases, one from the Materials Project, and the Materials Project or the COD lists a sample in its space group.", "No lower state came from starting with parallel or opposed spins."]}, "run_times": {"relaxation_and_ground_state": ["r²SCAN single point, 9 runs (12 atoms): from 4 s (225 k-points, light settings) to 34 s (225 k-points, spin-polarised, light settings) on 4 vCPUs, summing to 2.3 min.", "r²SCAN single point, 3 runs (24 atoms, spin-polarised, light settings): from 10 s to 26 s (both of those: 5×5×5 k-mesh) on 16 vCPUs, summing to 52 s.", "r²SCAN relaxation (12 atoms, 250 k-points, 5 steps): 14 s on 16 vCPUs (AMD EPYC).", "r²SCAN single point with band energies (12 atoms, 250 k-points, bands at 128 k-points): 15 s on 16 vCPUs (Intel Xeon).", "Together these used 31 vCPU-minutes."]}}